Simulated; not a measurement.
{"formula": "Ca2Al7", "space_group": "R-3m", "property": "plasma frequency and Fermi velocity", "method": {"name": "r²SCAN", "program": "The DFT code and BoltzTraP2 26.3.1", "known_error": "In our tests on 28 metals, its plasma frequencies missed the measured ones by 13% in the median and were mostly too high, most of all in the magnets Fe and FeSn, at 1.7 and 2.6 times the measured."}, "notes": ["BoltzTraP2 interpolated the bands from 1456 irreducible k-points. The sums over the Fermi surface are at 300 K, without spin–orbit coupling. The plasma frequency is Drude's, unscreened. All electrons are taken to have one mean free path λ, which isn't calculated. Correlations that make electrons heavier are left out."], "structure": {"cell": {"a": 5.634, "c": 39.586}, "sites": [["Ca", "6c", 0, 0, 0.3496], ["Ca", "6c", 0, 0, 0.4473], ["Al", "3a", 0, 0, 0], ["Al", "6c", 0, 0, 0.1109], ["Al", "6c", 0, 0, 0.221], ["Al", "9d", 0.5, 0, 0.5], ["Al", "18h", 0.1641, 0.8359, 0.7234]], "relaxed_in": "r²SCAN", "starting_structure": "a calculated one from the Alexandria database"}, "values": {"plasma_frequency_eV": 4.37, "rms_fermi_velocity_1e5_m_per_s": 6.13, "resistivity_times_mean_free_path_1e-16_ohm_m2": 16.9, "lowest_plasma_frequency_eV": 3.94, "highest_plasma_frequency_eV": 4.57, "resistivity_times_mean_free_path_along_best_axis_1e-16_ohm_m2": 15.8, "resistivity_times_mean_free_path_along_worst_axis_1e-16_ohm_m2": 19.6}, "ground_state": {"method": "r²SCAN", "program": "dft", "energy_above_hull_meV_per_atom": 23, "magnetic_order": "none"}, "notes_on_the_results": {"notes": ["The plasma frequency is 4.57 eV in the ab plane and 3.94 along c, with a root mean square of 4.37. On their own k-mesh, these sums have 0.39 states per eV and atom at the Fermi level.", "The resistivity times λ is 15.8 × 10⁻¹⁶ Ω m² in the ab plane and 19.6 along c, with a harmonic mean of 16.9."]}, "run_times": {"this_property": ["r²SCAN single point with band energies, 9 runs (18 atoms, 121 k-points): from 8 s (bands at 35 k-points) to 71 s (bands at 1,456 k-points) on 16 vCPUs (AMD EPYC), summing to 4.0 min.", "BoltzTraP2, band interpolation and Boltzmann transport, 5 runs (18 atoms, 9 bands): from 4 s (35 irreducible k-points) to 19 s (1,456 irreducible k-points) on 4 vCPUs (AMD EPYC), summing to 40 s.", "Together these used 67 vCPU-minutes."]}}